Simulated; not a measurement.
{"formula": "Sm3Ir", "space_group": "Pnma", "property": "surface energy and work function", "of": {"face": "(1 0 0)", "termination": "2 Sm, with Ir at 0.39 Å beneath it as cut"}, "method": {"name": "r²SCAN on a slab", "program": "our DFT code", "known_error": "In our r²SCAN tests on four faces of Fe and Ni, work functions were 0.25 to 1.0 eV too low, and Fe's mean surface energy matched measurement; other magnets' are untested."}, "notes": ["The slab was started in the crystal's magnetic order, and no other was tried at the face.", "The surface stress is rough: in our test on one face of a metal, it went from 0.8 to 1.9 N/m with the mesh and the thickness.", "The cut breaks 25.5 Sm–Sm (3.66 to 3.80 Å) and 9.6 Sm–Ir (2.80 to 2.93 Å) bonds per nm², for the two new faces together.", "The slab is bare and stoichiometric. A learned potential (PET-OMat) chose its cut and starting positions, from which r²SCAN relaxed it. A reconstruction may have been missed, and no other thickness was tried.", "The values leave out spin–orbit coupling.", "The remaining notes are on the crystal's structure and ground state.", "Sm is calculated as trivalent, with its 4f electrons held in the core, so their moment and levels are left out. Its PAW file is pslibrary's, regenerated with an added f projector that was set by agreement with VASP.", "The ground state's values with spin–orbit coupling are our DFT code's without it, plus the changes that VASP finds in r²SCAN, since our DFT code can't add it with our PAW files that hold 4f electrons in the core."], "caution": "Some of these results are doubtful; see the notes after them.", "structure": {"cell": {"a": 7.28, "b": 9.674, "c": 6.478}, "sites": [["Sm", "4c", 0.0377, 0.25, 0.1402], ["Sm", "8d", 0.1724, 0.0655, 0.6755], ["Ir", "4c", 0.3815, 0.25, 0.9454]], "relaxed_in": "r²SCAN", "starting_structure": "a calculated one from the Materials Project", "slab": {"atoms": 32, "thickness_A": 14.6, "surface_cell": {"a": 6.48, "b": 9.67, "gamma": 90.0}}}, "values": {"surface_energy_J_per_m2": 1.08, "work_function_eV": 2.69, "tensile_surface_stress_averaged_over_directions_N_per_m": 1.5, "outer_atoms_move_out_from_slab_middle_A": {"Sm": -0.31}}, "ground_state": {"method": "r²SCAN", "program": "our DFT code", "energy_above_hull_meV_per_atom": 0, "magnetic_order_without_4f_moments": "ferromagnetic", "kind_of_order_is_decided_in_this_method": false}, "notes_on_the_results": {"notes": ["Those differ slightly, which adds to the error of any difference between the runs, and can by itself fail a check.", "Relaxing moves Ir atoms by up to 2.0 Å, so the values are of a face that has rearranged, and may no longer end as it was cut.", "The remaining notes are on the crystal's structure and ground state.", "DFT often gives a metal weak moments, outside its 4f shells, that the real one lacks, so this one's may not be real. In the real crystal, ordered 4f spins can induce such weak moments, and set their order."]}, "run_times": {"this_property": ["The learned potential PET-OMat, first guess at the structure, which DFT may not use (16 atoms): 8 s on 4 vCPUs (Intel Xeon).", "The learned potential PET-OMat, screening and relaxations of candidate slabs, 3 runs (at most 96 atoms): from 48 s (1 face) to 3.9 min (14 faces) on 16 vCPUs, summing to 5.5 min.", "Our DFT code, r²SCAN relaxation in a fixed cell, 3 runs (32 atoms, spin-polarised, cell with vacuum): from 2.5 min (30 k-points, 4 steps) to 5.8 min (20 k-points, 8 steps) on 16 vCPUs (AMD EPYC), summing to 12 min.", "Our DFT code, r²SCAN single point, 5 runs (spin-polarised): from 5.5 min (16 atoms, 486 k-points) to 25 min (32 atoms, 54 k-points, cell with vacuum) on 16 vCPUs, summing to 57 min.", "Our DFT code, r²SCAN single point (32 atoms, 48 k-points, spin-polarised, cell with vacuum): 15 min on 16 vCPUs (Intel Xeon).", "Together these used 24 vCPU-hours.", "These runs were for 3 cuts of its faces together."]}}